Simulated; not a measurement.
{"formula": "Cs3Ag2NiCl9", "space_group": "P-3m1", "property": "electric field gradients and quadrupole couplings", "method": {"name": "r²SCAN+U+rVV10 (U = 2.4 eV on Ni)", "program": "our DFT code", "known_error": "In our tests on 74 crystals, none a known magnet or with a U, 83 quadrupole couplings lay typically 10% from the measured ones, but small ones can be far off, and in four salts with nearly degenerate d orbitals Fe's Mössbauer splittings were mostly 1.6 to 3 times too large."}, "notes": ["The gradients are for atoms at rest. Vzz is the tensor's principal value of largest size. A coupling is the size of eQVzz/h, for the isotope's tabulated quadrupole moment Q (Stone, IAEA, INDC(NDS)-0833, 2021). A site's number counts its element's sites in the structure's order.", "The gradient at Ni is less sure than the known error says. In our repeats of gradients over 0.3 × 10²¹ V/m² that passed our other checks, our DFT code's and VASP's sizes differed by over a quarter at 17 of 48 sites of Ni and 12 of 44 of Ir, against 4% of all others.", "The gradients are those of the magnetic state, whose order, uneven filling of the orbitals or slight distortion can give a site a gradient or an asymmetry that the structure's symmetry forbids. Where it makes a site's atoms differ, the largest is given. An NQR line leaves out the hyperfine field of that order, which would split it.", "The remaining notes are on the crystal's structure and ground state.", "r²SCAN+U+rVV10 can choose the wrong magnetic order, or give one to a crystal that really has none."], "caution": "Some of these results are doubtful; see the notes after them.", "structure": {"cell": {"a": 7.127, "c": 8.743}, "sites": [["Cs", "1a", 0, 0, 0], ["Cs", "2d", "1/3", "2/3", 0.3358], ["Ag", "2d", "1/3", "2/3", 0.829], ["Ni", "1b", 0, 0, 0.5], ["Cl", "3e", 0.5, 0, 0], ["Cl", "6i", 0.1595, 0.8405, 0.6598]], "relaxed_in": "r²SCAN+U+rVV10 (U = 2.4 eV on Ni)", "starting_structure": "a calculated one from the Alexandria database"}, "values": {"sites": {"Cs1": {"Vzz_1e21_V_per_m2": -0.91, "asymmetry": 0.0, "isotope": "133Cs", "quadrupole_coupling_size_MHz": 0.076, "highest_NQR_line_MHz": 0.016}, "Cs2": {"Vzz_1e21_V_per_m2": 0.53, "asymmetry": 0.0, "isotope": "133Cs", "quadrupole_coupling_size_MHz": 0.044, "highest_NQR_line_MHz": 0.009}, "Ag": {"Vzz_1e21_V_per_m2": -0.2, "asymmetry": 0.0}, "Ni": {"Vzz_1e21_V_per_m2": -0.1, "asymmetry": 0.0, "isotope": "61Ni", "quadrupole_coupling_size_MHz": 0.384, "highest_NQR_line_MHz": 0.192}, "Cl1": {"Vzz_1e21_V_per_m2": 23.0, "asymmetry": 0.01, "Vzz_axis": "towards a neighbouring Ag", "isotope": "35Cl", "quadrupole_coupling_size_MHz": 45.4, "highest_NQR_line_MHz": 22.7}, "Cl2": {"Vzz_1e21_V_per_m2": 18.4, "asymmetry": 0.01, "Vzz_axis": "along its bonds to Ag and Ni", "isotope": "35Cl", "quadrupole_coupling_size_MHz": 36.4, "highest_NQR_line_MHz": 18.2}}}, "ground_state": {"method": "r²SCAN+U+rVV10", "program": "our DFT code", "energy_above_hull_meV_per_atom": 40, "magnetic_order": "antiferromagnetic"}, "notes_on_the_results": {"notes": ["By Löwdin's projections, Cl1's p orbital along the axis of Vzz holds 1.61 electrons, and the two across it 1.90 each on average; Cl2's p orbital along the axis of Vzz holds 1.69 electrons, and the two across it 1.89 each on average. These counts move charge from anions to cations, so they compare only between sites with like neighbours, and to about 0.03 electron. In our tests such counts followed large changes of a gradient, but not always those of about 10%.", "At Cs1, Cs2, Ag and Ni, a coarser mesh of k-points may change the gradient by up to a quarter, or by 0.04 × 10²¹ V/m² where it is small.", "The remaining notes are on the crystal's structure and ground state.", "The electrons with a U may settle in several states, and this is the lowest that a search found in this cell.", "The ground state's Fermi level lies about 0.4 eV below a gap of about 1.7 eV, with 4 holes between them for every 30 atoms.", "The crystal comes out as a metal with its U, which suits insulators: a U favours moments, and an order of charges or orbitals that would open a gap can be missed."]}, "run_times": {"this_property": ["Our DFT code, r²SCAN+U+rVV10 single point with electric field gradients, 2 runs (30 atoms, spin-polarised): 63 s (144 k-points) and 67 s (72 k-points) on 16 vCPUs (Intel Xeon).", "Our DFT code, r²SCAN+U+rVV10 single point (30 atoms, 144 k-points, spin-polarised): 72 s on 16 vCPUs (Intel Xeon).", "Together these used 54 vCPU-minutes."]}}